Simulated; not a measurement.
{"formula": "CaVOS2", "space_group": "C2/m", "property": "Bader charges", "method": {"name": "r²SCAN, with Bader's analysis of the density", "program": "our DFT code", "known_error": "In our tests on over 100 crystals, our DFT code's and VASP's mean charges of an element differed by 0.01 e in the median, and by about 0.3 e at most, in perchlorates, where our DFT code's match a calculation with all the electrons."}, "notes": ["Sites are numbered by element in the order of the structure's list, and are given only where an element's atoms differ by 0.05 e or more.", "A Bader charge is not an oxidation state: in a salt it's usually smaller, and in an alloy it also counts how the atoms share the space.", "Our own script averages the atoms' charges, and gives any maximum of the density on a bond between two like atoms of a non-metal or metalloid to those atoms.", "Electrons between the atoms, as in an electride, count as an atom's unless the density has a maximum there.", "The remaining notes are on the crystal's structure and ground state.", "Without a U, r²SCAN can turn an insulating sulfide or selenide with moments into a metal, as r²SCAN did GaV₄S₈ in our tests, though most such metals had no gap in HSE06 either.", "r²SCAN can give a metal moments that are too large, or that the real one lacks, and can choose the wrong order."], "caution": "The crystal's structure or ground state is in some doubt; see the notes after the results.", "values": {"mean_charges_e": {"Ca": 1.57, "V": 1.77, "O": -1.25, "S": -1.05}, "charges_of_unlike_sites_e": {"V1": 1.63, "V2": 1.91, "S1": -1.1, "S2": -0.99}, "mean_basin_volumes_Å3": {"Ca": 12.1, "V": 8.7, "O": 13.1, "S": 23.5}}, "structure": {"cell": {"a": 11.329, "b": 3.529, "c": 8.105, "beta": 90.72}, "sites": [["Ca", "4i", 0.2368, 0, 0.3032], ["V", "2a", 0, 0, 0], ["V", "2d", 0, 0.5, 0.5], ["O", "4i", 0.3477, 0, 0.5571], ["S", "4i", 0.0488, 0, 0.7055], ["S", "4i", 0.3617, 0, 0.9603]], "relaxed_in": "r²SCAN", "starting_structure": "a calculated one, made by putting other elements into a structure from the Materials Project or the Crystallography Open Database and relaxing it with the learned potential PET-OMat"}, "ground_state": {"method": "r²SCAN", "program": "our DFT code", "energy_above_hull_meV_per_atom": 79, "magnetic_order": "ferromagnetic"}, "notes_on_the_results": {"notes": ["The remaining notes are on the crystal's structure and ground state.", "A distortion to a lower symmetry strains the crystal by up to 0.5% and shifts atoms by up to 0.03 Å, which is averaged out in the structure that is given."]}, "run_times": {"this_property": ["Our DFT code, r²SCAN single point with Bader charges, with its SCF unconverged (20 atoms, 384 k-points, spin-polarised): 10 min on 16 vCPUs (AMD EPYC).", "Our DFT code, r²SCAN single point with Bader charges (20 atoms, 384 k-points, spin-polarised): 20 min on 32 vCPUs (AMD EPYC).", "Together these used 14 vCPU-hours."]}}